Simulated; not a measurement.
{"formula": "Li2Ba2UO6", "space_group": "R-3m", "property": "orbital make-up of the electronic states", "method": {"name": "r²SCAN, with Löwdin's projections of the states", "program": "our DFT code", "known_error": "In our tests on 61 crystals, our DFT code and VASP agreed within 0.05 eV on a centre and 1 point on a share nine times in ten, but another choice of orbitals often changes a share by 10 to 60% of itself, and typically moves a centre by 0.1 eV, or by 0.3 for an early metal's d and 0.7 for a metal's p."}, "notes": ["Our DFT code projects the states on free atoms' orbitals, made orthogonal by Löwdin's method, and our own script averages over energy, so counts and shares are approximate.", "A shell's centre is the mean energy of the middle 80% of its filled states, over all its element's atoms, and its marks are the means around their 10% and 90% points. Its count includes its share of the bonds, so a formally empty shell has one too.", "What a shell has below the lowest energy that is counted, as in the 2s bands of N, O and F, is left out, so its count can be short.", "Energies are from the valence-band top, and states are counted down to −12 eV, or −17 for Ba 5p. A shell may have gaps between its marks, so its centre is a mean and needn't be a level. Weight in a distant band can pull a mark far out, and the centre too.", "In reality the 5f states of U are much changed by spin–orbit coupling and by correlation, which are left out, so their figures are only a rough guide.", "The shares of the highest filled and the lowest empty state are means over any states that are degenerate with them. Those within 0.3 eV can differ, since a flatter band nearby can outweigh that state.", "The rest of the states lies in shells that aren't named, such as most elements' outer s, or in no orbital, as between the atoms. Most metals' empty p shells aren't projected on, so their neighbours' counts and shares take in part of that weight.", "The empty d shell of Ba is projected on for the shares, and not for the counts.", "The d shells of Ba and U are wide enough to take in part of the neighbours' states, so their weight in the filled states can be too high.", "These states are calculated without spin–orbit coupling, which would split Ba 5p.", "The remaining notes are on the crystal's structure and ground state.", "Where empty 5f levels set the gap, that in r²SCAN can be far narrower than a hybrid functional's, and we haven't tested it against measurement.", "With spin–orbit coupling a gap in r²SCAN is usually too narrow, so it needn't be nearer the real one than the gap without."], "values": {"filled_shells": {"Ba 5p": {"electrons_per_atom": 5.9, "centre_eV": -11.15, "lower_mark_eV": -11.4, "upper_mark_eV": -10.8}, "U 6d": {"electrons_per_atom": 1.8, "centre_eV": -2.87, "lower_mark_eV": -5.0, "upper_mark_eV": -2.3}, "U 5f": {"electrons_per_atom": 2.5, "centre_eV": -1.65, "lower_mark_eV": -2.2, "upper_mark_eV": -0.3}, "O 2p": {"electrons_per_atom": 4.9, "centre_eV": -1.67, "lower_mark_eV": -3.0, "upper_mark_eV": -0.3}}, "shares_within_0.3_eV_of_the_valence_band_top_percent": {"O 2p": 84, "U 5f": 7, "Ba 5d": 1, "the rest": 8}, "shares_within_0.3_eV_of_the_conduction_band_bottom_percent": {"U 5f": 98, "Ba 5d": 1, "the rest": 1}, "shares_of_the_highest_filled_state_percent": {"O 2p": 81, "U 5f": 9, "Ba 5d": 1, "the rest": 9}, "shares_of_the_lowest_empty_state_percent": {"U 5f": 98, "Ba 5d": 1, "O 2p": 1, "the rest": 1}}, "structure": {"cell": {"a": 5.937, "c": 16.151}, "sites": [["Li", "6c", 0, 0, 0.425], ["Ba", "6c", 0, 0, 0.225], ["U", "3a", 0, 0, 0], ["O", "18h", 0.1584, 0.8416, 0.0801]], "relaxed_in": "r²SCAN", "starting_structure": "a calculated one from the Alexandria database"}, "ground_state": {"method": "r²SCAN", "program": "our DFT code", "energy_above_hull_meV_per_atom": 35, "magnetic_order": "none"}, "notes_on_the_results": {"notes": ["The highest energy at which Ba 5p holds most of the states is −10.88 eV, and the next band begins 7.40 eV above that."]}, "run_times": {"this_property": ["Our DFT code, r²SCAN single point with density of states, 2 runs (11 atoms, 5×5×5 k-mesh, 12×12×12 k-mesh for the density of states): 13 to 14 s each on 16 vCPUs (Intel Xeon).", "Of these, the runs added for the analysis of the shells (methods run: r²SCAN) used 3.7 vCPU-minutes.", "Of these, the runs added for the analysis of the band edges (methods run: r²SCAN) used 3.5 vCPU-minutes.", "A calculation may also rest on runs that weren't added for it."]}}